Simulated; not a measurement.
{"formula": "CaPa2F11", "space_group": "Ibam", "property": "Bader charges", "method": {"name": "r²SCAN, with Bader's analysis of the density", "program": "our DFT code", "known_error": "In our tests on over 100 crystals, our DFT code's and VASP's mean charges of an element differed by 0.01 e in the median, and by about 0.3 e at most, in perchlorates, where our DFT code's match a calculation with all the electrons."}, "notes": ["A Bader charge is not an oxidation state: in a salt it's usually smaller, and in an alloy it also counts how the atoms share the space.", "Our own script averages the atoms' charges, and gives any maximum of the density on a bond between two like atoms of a non-metal or metalloid to those atoms.", "Electrons between the atoms, as in an electride, count as an atom's unless the density has a maximum there.", "The values leave out spin–orbit coupling.", "The remaining notes are on the crystal's structure and ground state.", "Few compounds of Pa have been made, so a missing competing phase is likelier than usual.", "A partly filled 5f shell has several states in r²SCAN, and a calculation can end in one that is up to 0.1 eV per atom above the lowest, with another gap and another ranking of the magnetic orders.", "r²SCAN can give a metal moments that are too large, or that the real one lacks, and can choose the wrong order."], "caution": "The crystal's structure or ground state is in some doubt; see the notes after the results.", "structure": {"cell": {"a": 8.492, "b": 10.401, "c": 10.954}, "sites": [["Ca", "4a", 0, 0, 0.25], ["Pa", "8j", 0.1508, 0.3175, 0], ["F", "4d", 0.5, 0, 0], ["F", "8j", 0.1271, 0.7117, 0], ["F", "16k", 0.0945, 0.1801, 0.1399], ["F", "16k", 0.2233, 0.0742, 0.3647]], "relaxed_in": "r²SCAN", "starting_structure": "a calculated one from the Alexandria database"}, "values": {"mean_charges_e": {"Ca": 1.74, "Pa": 3.15, "F": -0.73}, "mean_basin_volumes_Å3": {"Ca": 11.8, "Pa": 16.3, "F": 16.0}}, "ground_state": {"method": "r²SCAN", "program": "our DFT code", "energy_above_hull_meV_per_atom": 36, "magnetic_order": "ferromagnetic", "kind_of_order_is_decided_in_this_method": false}, "notes_on_the_results": {"notes": ["The basins leave out 9% of the cell, where the density is under 0.001 electrons per bohr³.", "The remaining notes are on the crystal's structure and ground state.", "The ground state's moments on protactinium are the spins alone, without the orbital moments that spin–orbit coupling brings. The real moments on protactinium, and their order, may be quite different, or they may vanish.", "The magnetic order is undecided, since the lowest states are too close to rank with confidence.", "The ground state's Fermi level lies about 0.1 eV above a gap of about 4.8 eV, with 2 electrons between them for every 28 atoms, and less than 0.1 eV below a gap of about 0.7 eV, with 2 holes between them for every 28 atoms. r²SCAN puts the filled 5f levels of protactinium too high and the empty ones too low, which can close a gap, and then makes its magnetic order unreliable. Such salts are usually insulators, so the real crystal may well have a gap."]}, "run_times": {"this_property": ["Our DFT code, r²SCAN single point with Bader charges (28 atoms, 192 k-points, spin-polarised): 1.8 min on 16 vCPUs (Intel Xeon)."]}}